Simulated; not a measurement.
{"formula": "RbTl3Br6", "space_group": "P2_1/c", "property": "refractive index and optical absorption", "method": {"name": "r²SCAN+rVV10 by independent particles, moved to HSE06's gap, without excitons, local fields, phonons or spin–orbit coupling", "program": "dft", "known_error": "In our tests on 54 crystals with direct gaps over 1.2 eV, it missed the refractive index measured below the gap by 3% on average, while Abbe numbers were about a quarter too high, and absorption near the edge was often only half the measured."}, "notes": ["If p, d or f levels of Tl form a band edge, spin–orbit coupling mixes them, which can brighten a weak or forbidden transition, though not one that parity forbids.", "The onsets share the error of HSE06's gap. In our tests on 150 semiconductors to which it gave 1 to 4 eV, HSE06 missed the measured gap by 0.3 eV on average, and was up to about 1 eV too narrow in ionic ones.", "Coordinates of k are in the reciprocal axes of the conventional cell.", "The remaining notes are on the crystal's structure and ground state.", "The gap of a halide in r²SCAN+rVV10 is typically 25 to 35% too narrow, by our tests."], "values": {"refractive_index_at_long_wavelengths": 2.09, "electronic_permittivity": 4.38, "refractive_index_at_589_nm": 2.29, "refractive_index_at_589_nm_by_polarisation": {"at 12° from a": 2.18, "at 18° from c": 2.26, "along b": 2.42}, "birefringence_at_long_wavelengths": 0.095, "birefringence_at_589_nm": 0.238, "abbe_number": null, "onset_of_direct_absorption_at_1_per_μm_eV": 2.38, "onset_above_band_gap_eV": 0.1, "onset_of_direct_absorption_at_10_per_μm_eV": 2.49, "direct_absorption_at_589_nm_per_μm": 0, "efficiency_of_an_ideal_solar_cell_0.5_μm_thick_by_direct_absorption_percent": 14.0}, "structure": {"cell": {"a": 7.399, "b": 8.723, "c": 12.486, "beta": 120.08}, "sites": [["Rb", "2a", 0, 0, 0], ["Tl", "2d", 0.5, 0, 0.5], ["Tl", "4e", 0.1934, 0.0898, 0.7414], ["Br", "4e", 0.1434, 0.1549, 0.4587], ["Br", "4e", 0.2753, 0.7297, 0.4105], ["Br", "4e", 0.4282, 0.0804, 0.2691]], "relaxed_in": "r²SCAN+rVV10", "starting_structure": "a calculated one from the Alexandria database"}, "ground_state": {"method": "r²SCAN+rVV10", "program": "dft", "energy_above_hull_meV_per_atom": 31, "magnetic_order": "none"}, "notes_on_the_results": {"notes": ["Every transition is moved up by 0.54 eV, which makes the least direct gap 2.37 eV, as in HSE06. The band gap in HSE06 is 2.28 eV, and without phonons nothing is absorbed between the two.", "The transition across r²SCAN+rVV10's least direct gap, at a point near k = (0.17, 0.04, 0.25), is weak: its Kane energy 2|p|²/m is 0.01 eV, as a mean over polarisations. The first transition at that point whose mean Kane energy is 1 eV or more lies 2.50 eV higher.", "The polarisations' onsets lie close together: their spread, from where one reaches 1 per μm to where all do, is 0.04 eV.", "Up to 9 eV, the mean ε₂, smoothed by 0.1 eV, has 5 peaks, of which the lowest in energy and the most prominent are 1.7 at 2.6 eV, 1.9 at 3.1 eV, 7.0 at 5.0 eV and 5.8 at 5.9 eV.", "The mean index rises by 0.1943 from 656 to 486 nm, for an Abbe number of 6.7, which doesn't count, since the crystal absorbs at or near those wavelengths.", "Sunlight (AM1.5G) offers 9.3 mA/cm² above the band gap of 2.28 eV, of which a film 500 nm thick on a mirror, with no reflection at its front, absorbs 7.7 by direct transitions. With only the radiative loss of a perfect absorber with that gap, a film's efficiency would be 14.0%."]}, "run_times": {"this_property": ["HSE06 single point with band energies (20 atoms, 12 k-points, bands at 7 k-points): 58 s on 32 vCPUs (Intel Xeon).", "r²SCAN+rVV10 single point with independent-particle optics (20 atoms, 24 k-points, 12-point k-mesh for the optics, 209 bands, k·p interpolation between the k-points): 57 s on 16 vCPUs (Intel Xeon).", "r²SCAN+rVV10 single point with independent-particle optics (20 atoms, 24 k-points, 1 k-point for the optics, 41 empty bands): 37 s on 16 vCPUs (Intel Xeon).", "Together these used 56 vCPU-minutes."]}}